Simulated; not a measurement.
{"formula": "AgAlGeS4", "space_group": "I-4", "property": "Seebeck coefficient against doping and temperature", "of": {"carriers": "holes"}, "method": {"name": "Boltzmann equation at a constant relaxation time, on HSE06's bands with spin–orbit coupling, as our own script fitted them to its levels and r²SCAN's", "program": "The DFT code and BoltzTraP2 26.3.1", "known_error": "In our only tests with gaps over 1 eV in r²SCAN, on three oxides and TiCoSb, whose gaps reach 2.2 eV, it fell short of all 14 measured coefficients, typically by a third."}, "notes": ["BoltzTraP2 interpolated the bands from 249 k-points that symmetry leaves distinct, and misses further points near the edges by about 1 meV.", "Each mass is that of one parabolic band with as many holes and the same conductivity or Seebeck coefficient.", "The values without an axis are for grains of all orientations side by side.", "While one sign of carrier conducts, the coefficient depends on how the relaxation time changes with energy, and not on its length. The second set of values has scattering in proportion to the density of states, which in doped crystals missed measurements by more, nearly always falling short, and sometimes had the wrong sign.", "Doping only moves the Fermi level in the static crystal's bands, which is crude at 10²¹ per cm³. Phonon drag and polarons are left out, and whether the crystal can be so doped or so heated isn't calculated.", "The remaining notes are on the crystal's structure and ground state.", "r²SCAN puts Cu's and Ag's filled d levels too high, so such a compound's gap is typically 0.6 to 1.1 eV too narrow, and can close."], "caution": "Some of these results are doubtful; see the notes after them.", "values": {"net_doping_per_cm3": [1e+18, 1e+19, 1e+20, 1e+21], "seebeck_coefficient_microvolt_per_K": {"300 K": [663, 465, 274, 116], "600 K": [761, 563, 366, 178], "900 K": [798, 599, 401, 204]}, "seebeck_coefficient_with_scattering_by_density_of_states_microvolt_per_K": {"300 K": [566, 369, 184, 50], "600 K": [690, 492, 297, 129], "900 K": [758, 560, 364, 181]}, "seebeck_coefficient_by_axis_microvolt_per_K": {"a": {"300 K": [663, 465, 274, 114], "600 K": [758, 560, 363, 174], "900 K": [795, 597, 399, 202]}, "c": {"300 K": [663, 466, 276, 126], "600 K": [771, 573, 376, 189], "900 K": [806, 607, 409, 212]}}, "conductivity_over_relaxation_time_1e18_per_ohm_m_s": {"300 K": [0.017, 0.17, 1.7, 14], "600 K": [0.012, 0.12, 1.2, 11], "900 K": [0.0098, 0.098, 0.97, 9.0]}, "conductivity_over_relaxation_time_by_axis_1e18_per_ohm_m_s": {"a": {"300 K": [0.021, 0.21, 2.0, 16], "600 K": [0.015, 0.15, 1.4, 13], "900 K": [0.011, 0.11, 1.1, 10]}, "c": {"300 K": [0.011, 0.1, 1.0, 8.2], "600 K": [0.0079, 0.079, 0.78, 7.1], "900 K": [0.0065, 0.065, 0.65, 6.1]}}, "fermi_level_below_the_valence_band_top_eV": {"300 K": [-0.13, -0.07, -0.01, 0.08], "600 K": [-0.33, -0.21, -0.09, 0.04], "900 K": [-0.56, -0.38, -0.2, 0.0]}, "conductivity_mass_in_electron_masses": {"300 K": [1.6, 1.6, 1.7, 2.1], "600 K": [2.3, 2.3, 2.3, 2.6], "900 K": [2.9, 2.9, 2.9, 3.1]}, "seebeck_mass_in_electron_masses": {"300 K": [3.7, 3.7, 3.8, 4.3], "600 K": [4.0, 4.0, 4.0, 3.9], "900 K": [3.5, 3.5, 3.5, 3.3]}, "highest_power_factor_over_relaxation_time_1e10_W_per_m_K2_s": {"300 K": 19, "600 K": 34, "900 K": 37}, "doping_at_that_power_factor_per_cm3": {"300 K": 6e+20, "600 K": 1e+21, "900 K": 1e+21}, "seebeck_coefficient_at_that_power_factor_microvolt_per_K": {"300 K": 143, "600 K": 178, "900 K": 204}, "gap_of_these_bands_eV": 3.35}, "structure": {"cell": {"a": 5.74, "c": 9.655}, "sites": [["Ag", "2a", 0, 0, 0], ["Al", "2b", 0, 0, 0.5], ["Ge", "2c", 0, 0.5, 0.25], ["S", "8g", 0.2149, 0.2435, 0.3668]], "relaxed_in": "r²SCAN", "starting_structure": "a calculated one from the Alexandria database"}, "ground_state": {"method": "r²SCAN", "program": "dft", "energy_above_hull_meV_per_atom": 8, "magnetic_order": "none"}, "notes_on_the_results": {"notes": ["The bands are r²SCAN's, corrected by a fit to HSE06's own levels at 56 k-points. Near the edges the fit misses a point that is left out of it by about 2 meV, on average.", "The bands have a gap of 3.35 eV, against a gap of 2.57 eV in r²SCAN with spin–orbit coupling.", "Within 0.3 eV of their top, the valence bands have maxima at a point near k = (0.64, 0.06, 0.01) (4 valleys, in one spin–orbit branch), at a point near k = (0.64, 0.06, 0.01) (4 valleys, in one spin–orbit branch, 0.02 eV lower) and at Γ (one valley, 0.25 eV lower). Here k is in the reciprocal axes of the conventional cell. Valleys with a barrier of under 15 meV between them count as one. Where the coupling parts the spins, a valley that is named for a point may lie beside it.", "The highest power factor is sought among the dopings of 10¹⁷ to 10²¹ per cm³ that give the coefficient the carriers' own sign, and leave the Fermi level within 0.5 eV of the gap. At 600 and 900 K it is still rising at one of those limits."]}, "run_times": {"this_property": ["r²SCAN+SOC single point with band energies, 5 runs (7 atoms, 4×4×4 k-mesh): from 6 s (bands at 22 k-points) to 34 s (bands at 215 k-points) on 16 vCPUs, summing to 67 s.", "r²SCAN+SOC single point with band energies (7 atoms, 4×4×4 k-mesh, bands at 8 k-points): 18 s on 4 vCPUs (Intel Xeon).", "Gaussian-process model of a hybrid's correction to the bands, 3 runs: 2 to 3 s each on 4 vCPUs (AMD EPYC), summing to 7 s.", "HSE06+SOC single point with band energies, 2 runs (7 atoms, 32 k-points, light settings): 49 s (bands at 20 k-points) and 2.9 min (bands at 28 k-points) on 16 vCPUs.", "BoltzTraP2, band interpolation and Boltzmann transport (7 atoms, 14 bands, 249 irreducible k-points): 9 s on 4 vCPUs (AMD EPYC).", "BoltzTraP2, band interpolation and search for valleys (7 atoms, 14 bands, 249 irreducible k-points): 4 s on 4 vCPUs (AMD EPYC).", "Together these used 79 vCPU-minutes."]}}